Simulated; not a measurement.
{"formula": "C16H28N2NiO10S4", "space_group": "P-1", "property": "band gap", "method": {"name": "HSE06, without phonons or spin–orbit coupling, but for the values that name the coupling", "program": "dft", "known_error": ""}, "notes": ["If this gap lies between the filled and the empty d levels of Ni, HSE06 may overstate it, since in pyrite it sets such levels over 1 eV farther apart than GW does (Zhang and Jiang, 2021, Front. Chem. 9, 747972).", "Coordinates of k are in the reciprocal axes of the conventional cell."], "structure": {"cell": {"a": 5.994, "b": 8.304, "c": 12.509, "alpha": 104.06, "beta": 95.77, "gamma": 107.36}, "sites": [["N", "2i", 0.2689, 0.3676, 0.817], ["H", "2i", -0.0112, 0.0568, 0.6724], ["H", "2i", -0.0046, 0.438, 0.7461], ["H", "2i", 0.0092, 0.66, 0.6454], ["H", "2i", 0.0929, 0.7198, 0.1792], ["H", "2i", 0.0966, 0.1335, 0.4963], ["H", "2i", 0.1024, 0.3498, 0.5559], ["H", "2i", 0.2211, 0.8665, 0.3867], ["H", "2i", 0.2146, 0.827, 0.7273], ["H", "2i", 0.306, 0.4666, 0.8924], ["H", "2i", 0.2984, 0.2613, 0.8379], ["H", "2i", 0.3468, 0.7429, 0.5815], ["H", "2i", 0.3809, 0.54, 0.2073], ["H", "2i", 0.414, 0.1671, 0.6496], ["H", "2i", 0.4214, 0.5484, 0.7316], ["Ni", "1a", 0, 0, 0], ["C", "2i", 0.0351, 0.8268, 0.3469], ["C", "2i", 0.017, 0.3191, 0.7613], ["C", "2i", 0.1303, 0.235, 0.5754], ["C", "2i", 0.3036, 0.7607, 0.0247], ["C", "2i", 0.3895, 0.286, 0.6342], ["C", "2i", 0.4303, 0.9316, 0.1188], ["C", "2i", 0.4373, 0.6564, 0.4401], ["C", "2i", 0.4414, 0.4281, 0.7451], ["O", "2i", 0.1804, 0.7167, 0.6685], ["O", "2i", 0.2827, 0.5116, 0.4145], ["O", "2i", 0.3898, 0.6416, 0.0143], ["O", "2i", 0.3836, 0.0559, 0.8216], ["O", "2i", 0.4693, 0.7806, 0.5339], ["S", "2i", 0.0438, 0.7456, 0.9448], ["S", "2i", 0.2998, 0.0911, 0.1366]], "relaxed_in": "r²SCAN+rVV10", "starting_structure": "a measured one from the Crystallography Open Database"}, "values": {"band_gap_eV": 2.32, "gap_type": "indirect", "valence_top_at": "Γ", "conduction_bottom_at": "zone-boundary point k = (0.5, −0.5, 0.5)", "least_direct_gap_eV": 2.38, "least_direct_gap_at": "zone-boundary point k = (0.5, −0.5, 0)", "band_gap_with_spin_orbit_eV": 2.29}, "ground_state": {"method": "r²SCAN+rVV10", "program": "dft", "energy_above_hull_meV_per_atom": 133, "band_gap_eV": 0.97, "magnetic_order": "none"}, "notes_on_the_results": {"notes": ["The gap with spin–orbit coupling is HSE06's, less the 0.03 eV that the coupling takes from the gap in r²SCAN on this structure.", "The remaining notes are on the crystal's structure and ground state.", "Its volume ends 6% smaller than in the measured structure from which it began. The calculation leaves out thermal and zero-point expansion."]}, "run_times": {"this_property": ["HSE06 single point with band energies (61 atoms, 24 k-points, bands at 4 k-points): 69 s on 32 vCPUs (Intel Xeon).", "r²SCAN single point, 2 runs (61 atoms): 13 s (24 k-points) and 22 s (80 k-points) on 16 vCPUs (Intel Xeon).", "r²SCAN single point with band energies, 3 runs (61 atoms, 48 k-points): from 15 s (bands at 51 k-points) to 55 s (bands at 141 k-points) on 16 vCPUs, summing to 86 s.", "r²SCAN+SOC single point with band energies (61 atoms, 30 k-points, with a search for the band edges over many further k-points): 46 s on 16 vCPUs (Intel Xeon).", "Together these used 81 vCPU-minutes.", "Of these, the runs added for a study of the band edges with spin–orbit coupling (methods run: r²SCAN, r²SCAN+SOC) used 45 vCPU-minutes.", "A calculation may also rest on runs that weren't added for it."]}}